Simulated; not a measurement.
{"reaction": "ZrCp2(OH)2 → ZrCp2(OH) + OH", "what": "Loss of OH from bis(cyclopentadienyl)dihydroxozirconium as a radical, in the gas", "ligands": {"Cp": "cyclopentadienyl", "OH": "hydroxo"}, "about": "Each species is calculated as one uncharged molecule in vacuum, in its lowest form found, whatever its form in a real solid, liquid or vapour. Molecules are chosen to fill series, and some have never been made.", "series": ["Loss of OH from MCp2(OH)2 as a radical, in the gas", "Loss of X from ZrCp2X2 as a radical, in the gas", "Loss of OH from Zr(OH)2Z2 as a radical, in the gas", "Loss of OH from Zr(OH)ₙCp₄₋ₙ as a radical, in the gas"], "method": {"program": "The DFT code, in Gaussian basis sets, with all electrons and scalar relativity (X2C).", "structures": "Shapes, conformers and spins were searched with the learned potential OrbMol-v2. The lowest few of each spin were then relaxed in PBE0-D3(BJ), which also gave the harmonic vibrations. That used x2c-TZVPPall on C and H, and the energies' basis on other atoms.", "energies": "Single points on those structures, each with a search for lower electronic states, in x2c-TZVPPall (quadruple zeta from K on) with added diffuse functions, and with no counterpoise correction. Open shells are unrestricted, and so is a singlet where that lowers it. Each species has the spin that is lowest in ωB97M-V, which is the main method. ωB97M(2) is a double hybrid. Its second-order term can fail badly for a partly filled d shell, above all in the first row.", "CCSD(T)": "On restricted Hartree–Fock orbitals, in x2c-TZVPPall, plus MP2's change on going to x2c-QZVPPall with added diffuse functions. Hf to Hg instead have cc-pwCVTZ-PP and cc-pwCVQZ-PP, with core potentials. The valence is correlated, with any shells just under it, and the rest is frozen. It isn't extrapolated to a complete basis.", "thermal_terms": "An ideal gas at 1 bar, of rigid rotors with PBE0-D3(BJ)'s unscaled harmonic vibrations. The entropy of modes under about 100 cm⁻¹ is damped by Grimme's formula. Only one conformer counts, so entropies and free energies of floppy molecules are rough. All the methods share these terms, and the spin–orbit shift.", "charges_and_bond_orders": "Intrinsic charges and spin populations come from the DFT code's own form of intrinsic atomic orbitals, and bond orders are Wiberg–Mayer indices in similar orbitals.", "spin_orbit_coupling": "Its shift is that of self-consistent two-component PBE0, in a triple-zeta basis with spin–orbit core potentials on heavy atoms. A light degenerate radical has its first-order lowering instead, and a free F, Cl or Br atom has its hydride's shift plus that lowering (an atom's from the DFT code's built-in PBE atom)."}, "check_against_measurements": "This reaction counts as unchecked, as the check had too few cases like it. On 30 measured transition metals' bond enthalpies (nearly all to F, Cl or methyl, and none of them to Zr or Hf), ωB97M-V is off by a mean of 18 kJ/mol (4.8%), and passes the marks that were set beforehand.", "check_of_the_search": "Of 139 random reactions that were searched again, with 2.5 times the effort and other random starts, 0 of 263 species and 2 of 32 saddles came out over 4 kJ/mol lower. The largest fall in a barrier was 41 kJ/mol (13%). The reaction enthalpies moved by a mean of 0.1 kJ/mol (0.04%). That leaves out 1 whose repeat hadn't ended.", "products_less_reactants": {"enthalpy_at_298_K_kJ_per_mol": {"ωB97M-V": 440.6, "PBE0-D3(BJ)": 425.4, "r²SCAN-D4": 434.9, "ωB97M(2)": 444.7, "CCSD(T)": 441.4}, "agreement": "The 5 values agree on its sign. They span 19 kJ/mol, or 4% of ωB97M-V's.", "its_parts_kJ_per_mol": {"ωB97M-V electronic energy": 451.5, "spin–orbit shift": -0.9, "PBE0-D3(BJ) zero-point energy": -14.9, "heating to 298 K": 4.8}, "PBE0-D3(BJ)_entropy_at_298_K_J_per_mol_K": 173, "ωB97M-V_Gibbs_energy_at_1_bar_kJ_per_mol": {"298 K": 389, "500 K": 354, "700 K": 321}, "D3(BJ)_dispersion's_part_of_PBE0's_value_kJ_per_mol": 9.2}, "the_broken_bond_in_PBE0-D3(BJ)": {"ligand": "OH", "distances_Å": {"Zr–O": 1.99}, "bond_order": 0.91, "relaxed_force_constant_N_per_m": 260, "ligand's_intrinsic_charge_e": -0.43, "ligand's_Bader_charge_e": -0.67, "electronic_energy_to_part_the_unrelaxed_fragments_kJ_per_mol": 482, "their_relaxation_afterwards_kJ_per_mol": {"the rest": -46, "the ligand": -1}}, "ceilings_on_the_rate": {"method": "A rough ceiling, as no path was searched: the equilibrium constant, times the rate at which the two products would rejoin if every collision of hard spheres 5 Å across did so, and at most kT/h. A barrier to rejoining, a change of spin or the need to line up makes the real rate lower, perhaps by powers of ten. It's the forward rate alone, in the high-pressure limit, so a small molecule at a reactor's pressure can be far slower, and a surface far faster. The rates aren't checked against measurements, and an error of 10 kJ/mol changes one 8-fold at 300 °C. The methods share their entropies, whose error can be tenfold too, and isn't in the spread.", "200 °C": {"log10_of_the_rate_per_s": {"ωB97M-V": -29.7, "PBE0-D3(BJ)": -28.0, "r²SCAN-D4": -29.0, "ωB97M(2)": -30.1, "CCSD(T)": -29.7}, "spread_across_methods_in_powers_of_ten": 2.1, "in_ωB97M-V": {"set_by": "the products' parting", "ΔH_kJ_per_mol": 440, "log10_of_the_prefactor_of_exp(−ΔH/RT)_per_s": 18.9}}, "300 °C": {"log10_of_the_rate_per_s": {"ωB97M-V": -21.2, "PBE0-D3(BJ)": -19.9, "r²SCAN-D4": -20.7, "ωB97M(2)": -21.6, "CCSD(T)": -21.3}, "spread_across_methods_in_powers_of_ten": 1.8, "in_ωB97M-V": {"set_by": "the products' parting", "ΔH_kJ_per_mol": 439, "log10_of_the_prefactor_of_exp(−ΔH/RT)_per_s": 18.8}}, "400 °C": {"log10_of_the_rate_per_s": {"ωB97M-V": -15.3, "PBE0-D3(BJ)": -14.2, "r²SCAN-D4": -14.9, "ωB97M(2)": -15.7, "CCSD(T)": -15.4}, "spread_across_methods_in_powers_of_ten": 1.5, "in_ωB97M-V": {"set_by": "the products' parting", "ΔH_kJ_per_mol": 439, "log10_of_the_prefactor_of_exp(−ΔH/RT)_per_s": 18.7}}}, "species": [{"species": "ZrCp2(OH)2", "name": "bis(cyclopentadienyl)dihydroxozirconium", "formula": "C10H12O2Zr", "spin": "singlet", "starts_relaxed": {"by the learned potential": 32, "by DFT, until clearly higher": 3}, "in_PBE0-D3(BJ)": {"bonds_to_the_centre": [{"ligand": "Cp", "count": 2, "binds": "by 5 of its 5 possible donor atoms", "distances_Å": {"Zr–C": [2.533, 2.539, 2.552, 2.556, 2.562]}, "sum_of_those_bonds'_orders": 1.13, "ligand's_intrinsic_charge_e": -0.31}, {"ligand": "OH", "count": 2, "distances_Å": {"Zr–O": 1.99}, "bond_order": 0.91, "relaxed_force_constant_N_per_m": 260, "ligand's_intrinsic_charge_e": -0.43}], "angles_degrees": {"Cp–Zr–Cp": [129], "Cp–Zr–O": [103, 104, 107], "O–Zr–O": [103]}, "centre's_charge_e": {"intrinsic": 1.48, "Bader": 2.36}, "dipole_moment_D": 1.19, "highest_filled_level_eV": -6.66, "orbital_gap_eV": 6.34, "zero_point_energy_kJ_per_mol": 512.4, "entropy_at_298_K_J_per_mol_K": 470, "strongest_harmonic_infrared_bands_[cm⁻¹,km/mol]": [[307, 111], [335, 76], [526, 506], [815, 335], [3953, 133]], "atoms_Å": "Zr 0.000 0.000 0.000; C -1.949 1.264 -1.024; C -2.436 0.674 0.169; C -2.459 -0.719 -0.016; C -1.961 -0.999 -1.300; C -1.655 0.230 -1.929; H -1.825 2.320 -1.206; H -2.747 1.201 1.058; H -2.727 -1.451 0.729; H -1.828 -1.983 -1.724; H -1.240 0.354 -2.917; C 2.035 0.843 1.297; C 0.901 1.377 1.951; C 0.282 2.283 1.074; C 1.032 2.309 -0.128; C 2.123 1.434 0.024; H 2.713 0.104 1.696; H 0.553 1.115 2.938; H -0.608 2.857 1.280; H 0.815 2.905 -1.001; H 2.847 1.191 -0.735; O 1.156 -0.811 -1.402; H 0.843 -1.434 -2.054; O -0.103 -1.435 1.374; H 0.583 -1.607 2.015"}}, {"species": "ZrCp2(OH)", "name": "bis(cyclopentadienyl)(hydroxo)zirconium", "formula": "C10H11OZr", "spin": "doublet", "⟨S²⟩_in_ωB97M-V": 0.752, "starts_relaxed": {"by the learned potential": 32, "by DFT, until clearly higher": 4}, "in_PBE0-D3(BJ)": {"bonds_to_the_centre": [{"ligand": "Cp", "count": 1, "binds": "by 5 of its 5 possible donor atoms", "distances_Å": {"Zr–C": [2.483, 2.49, 2.511, 2.542, 2.546]}, "sum_of_those_bonds'_orders": 1.21, "ligand's_intrinsic_charge_e": -0.36}, {"ligand": "Cp", "count": 1, "binds": "by 5 of its 5 possible donor atoms", "distances_Å": {"Zr–C": [2.488, 2.489, 2.499, 2.525, 2.531]}, "sum_of_those_bonds'_orders": 1.25, "ligand's_intrinsic_charge_e": -0.35}, {"ligand": "OH", "count": 1, "distances_Å": {"Zr–O": 1.973}, "bond_order": 0.97, "relaxed_force_constant_N_per_m": 241, "ligand's_intrinsic_charge_e": -0.41}], "angles_degrees": {"Cp–Zr–Cp": [134], "Cp–Zr–O": [113]}, "centre's_charge_e": {"intrinsic": 1.12, "Bader": 1.87}, "centre's_intrinsic_spin_population": 0.95, "dipole_moment_D": 1.15, "highest_filled_level_eV": -4.21, "orbital_gap_eV": 3.16, "zero_point_energy_kJ_per_mol": 474.9, "entropy_at_298_K_J_per_mol_K": 460, "strongest_harmonic_infrared_bands_[cm⁻¹,km/mol]": [[322, 92], [355, 82], [612, 62], [792, 172], [3984, 108]], "atoms_Å": "Zr 0.000 0.000 0.000; C 0.703 2.144 -1.102; C 0.687 1.189 -2.144; C 1.692 0.241 -1.882; C 2.326 0.588 -0.667; C 1.721 1.779 -0.197; H 0.053 3.001 -1.017; H 0.015 1.188 -2.989; H 1.925 -0.620 -2.491; H 3.157 0.072 -0.212; H 1.957 2.288 0.724; C -0.994 -2.226 0.680; C -0.198 -2.447 -0.467; C -0.811 -1.771 -1.547; C -1.961 -1.105 -1.063; C -2.074 -1.406 0.315; H -0.785 -2.596 1.672; H 0.691 -3.056 -0.516; H -0.456 -1.756 -2.566; H -2.657 -0.524 -1.648; H -2.840 -1.035 0.979; O -0.254 0.697 1.828; H -0.756 0.473 2.607"}}, {"species": "OH", "name": "hydroxyl radical", "formula": "HO", "smiles": "[OH]", "spin": "doublet", "⟨S²⟩_in_ωB97M-V": 0.753}], "run_times": ["search over shapes, conformers and spins, with the learned potential OrbMol-v2, 3 runs (2 to 25 atoms): 14 to 313 s each on 4 vCPUs (AMD EPYC, Intel Xeon).", "PBE0-D3(BJ) relaxations and vibrations, in the DFT code, 2 runs (23 to 25 atoms): 414 to 1,281 s each on 16 vCPUs (AMD EPYC).", "single points in four functionals, with PBE0's charges and bond orders, in the DFT code, 2 runs (23 to 25 atoms): 168 to 300 s each on 16 vCPUs (AMD EPYC, Intel Xeon).", "PBE0-D3(BJ) relaxations and vibrations, in the DFT code (2 atoms): 5 s on 4 vCPUs (AMD EPYC).", "single points in four functionals, with PBE0's charges and bond orders, in the DFT code (2 atoms): 8 s on 4 vCPUs (AMD EPYC).", "PBE0 single points without and with spin–orbit coupling, in the DFT code, 2 runs (23 to 25 atoms): 44 to 298 s each on 8 vCPUs (AMD EPYC).", "CCSD(T) in a triple-zeta basis, and MP2 in a quadruple-zeta one, in the DFT code, 2 runs (23 to 25 atoms): 53 to 151 s each on one H200.", "PBE0 single points without and with spin–orbit coupling, in the DFT code (2 atoms): 4 s on 4 vCPUs (AMD EPYC).", "CCSD(T) in a triple-zeta basis, and MP2 in a quadruple-zeta one, in the DFT code (2 atoms): 3 s on 4 vCPUs (AMD EPYC).", "PBE0-D3(BJ) single points of the two unrelaxed fragments, in the DFT code (23 atoms): 45 s on 8 vCPUs (AMD EPYC)."]}